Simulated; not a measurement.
{"formula": "In3HfF9", "space_group": "Cc", "property": "orbital make-up of the electronic states", "method": {"name": "r²SCAN, with Löwdin's projections of the states", "program": "our DFT code", "known_error": "In our tests on 61 crystals, our DFT code and VASP agreed within 0.05 eV on a centre and 1 point on a share nine times in ten, but another choice of orbitals often changes a share by 10 to 60% of itself, and typically moves a centre by 0.1 eV, or by 0.3 for an early metal's d and 0.7 for a metal's p."}, "notes": ["Our DFT code projects the states on free atoms' orbitals, made orthogonal by Löwdin's method, and our own script averages over energy, so counts and shares are approximate.", "A shell's centre is the mean energy of the middle 80% of its filled states, over all its element's atoms, and its marks are the means around their 10% and 90% points. Its count includes its share of the bonds, so a formally empty shell has one too.", "What a shell has below the lowest energy that is counted, as in the 2s bands of N, O and F, is left out, so its count can be short.", "Energies are from the valence-band top, and states are counted down to −12 eV, or −17 for In 5s. A shell may have gaps between its marks, so its centre is a mean and needn't be a level. Weight in a distant band can pull a mark far out, and the centre too.", "The shares of the highest filled and the lowest empty state are means over any states that are degenerate with them. Those within 0.3 eV can differ, since a flatter band nearby can outweigh that state.", "The rest of the states lies in shells that aren't named, such as most elements' outer s, or in no orbital, as between the atoms. Most metals' empty p shells aren't projected on, so their neighbours' counts and shares take in part of that weight.", "These states are calculated without spin–orbit coupling, which would split Hf 5d and In 5p.", "The remaining notes are on the crystal's structure and ground state.", "The gap of a halide in r²SCAN is typically 25 to 35% too narrow, by our tests."], "structure": {"cell": {"a": 14.493, "b": 6.651, "c": 10.814, "beta": 108.64}, "sites": [["In", "4a", 0, 0.0017, 0], ["In", "4a", 0.0205, 0.4122, 0.9563], ["In", "4a", 0.1367, 0.131, 0.3844], ["Hf", "4a", 0.3054, 0.3195, 0.1656], ["F", "4a", 0.0712, 0.0225, 0.7023], ["F", "4a", 0.0914, 0.4443, 0.3397], ["F", "4a", 0.1798, 0.4718, 0.1014], ["F", "4a", 0.2459, 0.1969, 0.2976], ["F", "4a", 0.2527, 0.1281, 0.0203], ["F", "4a", 0.3687, 0.49, 0.0627], ["F", "4a", 0.3745, 0.4899, 0.8113], ["F", "4a", 0.4107, 0.1217, 0.2461], ["F", "4a", 0.4668, 0.1856, 0.9983]], "relaxed_in": "r²SCAN", "starting_structure": "a calculated one from the Alexandria database"}, "values": {"filled_shells": {"In 5s": {"electrons_per_atom": 1.0, "centre_eV": -3.73, "lower_mark_eV": -7.6, "upper_mark_eV": -0.2}, "In 5p": {"electrons_per_atom": 0.8, "centre_eV": -3.69, "lower_mark_eV": -6.6, "upper_mark_eV": -0.2}, "Hf 5d": {"electrons_per_atom": 1.4, "centre_eV": -6.07, "lower_mark_eV": -7.1, "upper_mark_eV": -5.0}, "F 2p": {"electrons_per_atom": 5.5, "centre_eV": -4.9, "lower_mark_eV": -6.6, "upper_mark_eV": -3.9}}, "shares_within_0.3_eV_of_the_valence_band_top_percent": {"In 5s": 44, "In 5p": 29, "F 2p": 22, "Hf 5d": 1, "the rest": 4}, "shares_within_0.3_eV_of_the_conduction_band_bottom_percent": {"In 5s": 60, "In 5p": 18, "F 2p": 11, "Hf 5d": 3, "the rest": 9}, "shares_of_the_highest_filled_state_percent": {"In 5s": 45, "In 5p": 30, "F 2p": 21, "Hf 5d": 1, "the rest": 4}, "shares_of_the_lowest_empty_state_percent": {"In 5s": 63, "In 5p": 15, "F 2p": 9, "Hf 5d": 4, "the rest": 9}}, "ground_state": {"method": "r²SCAN", "program": "our DFT code", "energy_above_hull_meV_per_atom": 68, "magnetic_order": "none"}, "run_times": {"this_property": ["Our DFT code, r²SCAN single point with density of states (26 atoms, 75 k-points, 600-point k-mesh for the density of states): 3.0 min on 16 vCPUs (AMD EPYC)."]}}